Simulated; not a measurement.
{"formula": "Sc6Ir5Au", "space_group": "Cmmm", "property": "electric field gradients and quadrupole couplings", "method": {"name": "r²SCAN", "program": "dft", "known_error": "In our tests on 74 crystals, none a known magnet or with a U, 83 quadrupole couplings lay typically 10% from the measured ones, but small ones can be far off, and in four salts with nearly degenerate d orbitals Fe's Mössbauer splittings were mostly 1.6 to 3 times too large."}, "notes": ["Spin–orbit coupling is left out, which can move the gradients at and beside Ir and Au. In our tests it moved some heavy elements' by next to nothing, and Bi's in Bi₂Se₃ by over half.", "The gradients are those of the magnetic state, whose order, uneven filling of the orbitals or slight distortion can give a site a gradient or an asymmetry that the structure's symmetry forbids."], "caution": "Some of these results are doubtful; see the notes after them.", "structure": {"cell": {"a": 4.619, "b": 13.857, "c": 6.385}, "sites": [["Sc", "4k", 0, 0, 0.2449], ["Sc", "8n", 0, 0.3306, 0.2486], ["Ir", "2b", 0.5, 0, 0], ["Ir", "4i", 0, 0.1662, 0], ["Ir", "4j", 0, 0.1666, 0.5], ["Au", "2c", 0.5, 0, 0.5]], "relaxed_in": "r²SCAN", "starting_structure": "a calculated one from the Alexandria database"}, "values": {"sites": null}, "ground_state": {"method": "r²SCAN", "program": "dft", "energy_above_hull_meV_per_atom": 35, "magnetic_order": "ferromagnetic", "kind_of_order_is_decided_in_this_method": false}, "notes_on_the_results": {"notes": ["The gradients are for atoms at rest. Vzz is the tensor's principal value of largest size, in 10²¹ V/m², and η its asymmetry. C_Q is the size of eQVzz/h, for ¹⁹⁷Au, which has spin 3/2 and Q = +547 mb (Stone, IAEA, INDC(NDS)-0833, 2021). A site's number counts its element's sites in the structure's order. None is given as a value, since a gradient at Au didn't settle.", "The gradient at Au didn't settle, since its Vzz of about −1.40 changes by 1.13 on a coarser mesh of k-points.", "Vzz at other sites: Sc1 −1.11, Sc2 +0.75 (with η = 0.90, so of unsure sign), Ir1 +2.59 (with η = 0.99, so of unsure sign), Ir2 −6.96, Ir3 −6.85. Vzz at Ir1 is unsure, since it changes much with the k-points.", "At another element's site that isn't called unsure, a coarser mesh of k-points may change the gradient by up to a quarter, or by 0.04 × 10²¹ V/m² where it is small.", "The remaining notes are on the crystal's structure and ground state.", "The magnetic order is undecided, since the lowest states are too close to rank with confidence. DFT often gives a metal weak moments that the real one lacks, so this one's may not be real."]}, "run_times": {"this_property": ["r²SCAN single point with electric field gradients, 2 runs (12 atoms, spin-polarised, 800 eV cutoff): 3.1 min (432 k-points) and 5.1 min (900 k-points) on 16 vCPUs (Intel Xeon)."]}}